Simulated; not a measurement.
{"property": "capture of carriers at a defect's level", "host": "monoclinic HfO₂", "formula": "HfO2", "space_group": "P2_1/c", "defect": "an interstitial N", "symbol": "N_i", "level": "(+2/+1)", "series": ["Capture at the levels of N_i in monoclinic HfO₂", "Capture at the (+2/+1) level of N_i in monoclinic HfO₂, alone and with a neighbouring defect", "Capture at the (+2/+1) level of interstitials in monoclinic HfO₂", "Capture at the (+2/+1) level of interstitial N, in several hosts"], "method": "Every value is calculated by DFT, and not measured, in our plane-wave PAW DFT code. Each is under its method's name: the screened hybrid HSE06; DD-r²SCAN, which is r²SCAN with a share of 1/ε∞ = 0.22 of unscreened exact exchange; the middle-range hybrid HISS; or plain r²SCAN, whose gap is too narrow. The cell has 144 sites, on r²SCAN's lattice, with one mean-value k-point and smooth cutoffs centred on 510 eV (HSE06 and HISS) and 540 eV (DD-r²SCAN and r²SCAN). Each charge's start came from a search of many sites, shapes and spins in r²SCAN and HSE06, on an earlier build. HSE06 relaxed those starts. To find two states that a downhill path joins, one charge's structure is then given the other charge and relaxed. Each method relaxed both states at those spins, and followed each along the line through the minima, with closed shells kept unpolarised. Lower electronic states were searched for at both minima's structures, and not at the other points. The points take a looser SCF tolerance than the default, which moved a test's energy by under 0.2 meV. Where the carrier leaves its orbital on the defect, the difference of the two curves is extended as a straight line. Levels have Kumagai and Oba's correction (Phys. Rev. B 89, 195205), and count from that method's own band edges. The ions beyond the cell are added, as a second vibration that a point charge displaces, to the relaxation energies, Huang–Rhys factors, light, barriers and cross-sections. Cross-sections follow Alkauskas, Yan and Van de Walle (Phys. Rev. B 90, 075202), on each method's anharmonic curves. All take HSE06's electron–phonon coupling with the bands within 26 meV of the edge, uncorrected for the cell's charge, and a point charge's Sommerfeld factor at HSE06's harmonic mean mass. That analysis is by our own code. There is no spin–orbit coupling, dispersion term, vibrational entropy or narrowing of the gap by vibrations.", "lab_check": {"result": "This kind missed most of the marks that were set before it was compared with measurements. Only its levels passed. The figures are HSE06's, mostly for Si, Ge and GaN, and no gate oxide or silicon nitride was checked.", "levels": "Passed in HSE06 and DD-r²SCAN, and missed in the other two. 55 of 57 were found, and missed by 0.13 eV on average (10% of the gap), and by up to 0.67. DD-r²SCAN's missed by 0.13, HISS's by 0.18 and r²SCAN's by 0.28. Differences within a host missed by 0.14 eV, which is 90% of their mean size, though those over 0.2 eV had the right sign in 93% of pairs. The only three in oxides (Ga₂O₃ and ZnO) were all about 0.4 eV too shallow (34 to 71% of their depth). HSE06's gaps of GaN and AlN are 8% too narrow, and the other hybrids' 5 to 16% too wide. Oxides' gaps may be further off.", "relaxation_energies": "Missed. 20 were too large by 0.17 eV on average (53% of the measured mean), as an offset and not a factor, and the other hybrids' were larger still. In GaN about 0.07 eV of that comes from how the measured ones are defined. Changes within a host were good to 28%, and those over 0.1 eV had the right sign in 96% of pairs. Ten phonon energies were 37% too low, largely as they leave out the ions beyond the cell.", "light": "Missed. All 16 energies were too low, by 0.45 eV on average (17%; DD-r²SCAN's missed by 12% and HISS's by 11%) and by up to 1.3 in ZnO, though changes over 0.2 eV within a host all had the right sign. Ten widths in GaN were within 11% on average, but their order was unreliable.", "cross_sections": "Missed badly. 30 of 44 got a value. The 16 that release under three times their relaxation energy were off by a median factor of 10, and by up to 10⁵. The other 14 were off by a median factor of about 6,000, and by up to 10¹⁰ or more, nearly all too low, as were all 7 at attractive centres.", "barriers": "Missed. The cross-sections' own had a value for only 11, which missed by 0.02 eV on average, or as much as their size. Of the 16 classical barriers on the curves, 8 were under 0.1 eV, and the rest were 0.12 to 2.3 eV. So a high barrier or a small cross-section here doesn't show that the real capture is slow."}, "known_error": "A random sample, of 69 levels of 25 defects, was repeated in HSE06 in a cell about twice as large, at one k-point. In gaps over 2 eV the levels moved by 0.3% of the gap on average, the relaxation energies by 1.5% of their mean and the barriers by 5% of theirs. In narrower gaps those were 1.3%, 7% and 27%, the last mostly in a few cases. Cross-sections typically moved under twofold, but at worst by over 10⁵ (in Ge). By the later, fuller set of those repeats, about one in nine distances between the minima, and one in seven Huang–Rhys factors, moved by 10% or more. Searching 26 crossings in all coordinates changed their barriers by about 20% of their mean, and lowered 5 by over 0.1 eV. In a small cell, VASP's HSE06 repeated 172 sums of the two relaxation energies to 0.3% of their mean in the wider gaps, and to 0.5% in the narrower. In one more it ended in another electronic state, and was 55% higher. A barrier that rests on an extended curve is rough. Searching 61 defects again, with three times the random moves, found a lower state at 7 of their 183 stable charges (4%).", "definitions": "Q is the mass-weighted distance along the straight line from the higher charge's minimum (x = 0) to the lower's (x = 1). A charge's relaxation energy is its energy at the other's structure above its own minimum. Its phonon energy is from the cell's curvature along Q about that minimum, and its Huang–Rhys factor counts the phonons in its relaxation. A barrier on the curves is the least classical energy at which the two states meet, with the carrier at its band's edge. Tunnelling or a crossing off the line can make a real activation energy far lower, and a repulsive centre's field adds to it. Marcus's is (released − λ)²/4λ, for the mean relaxation energy λ, where the two are within twofold. A capture is inverted if it releases more than the final charge's relaxation energy. Light's energies are vertical ones, between the level and that band's edge. They're given where they lie in the gap and both charges keep the carrier on the defect, and don't show that it glows. A width is at half height, for a Gaussian. It takes one vibration along the line for all those in the cell, and so is narrower than they would give wherever soft and stiff ones both take part. A cross-section is for direct capture by many phonons alone, into one final structure, and is the coefficient over √(3kT/m), with the density-of-states mass. It leaves out capture through excited or hydrogen-like states, other vibrations, Auger capture and light, so a real one can be far larger. The carrier is taken to be in its band, though many oxides trap holes by themselves. A host's atom between the sites, with an empty site beside it, has sometimes just swung aside by about 1 Å, with its bonds whole. A small v is a vacancy.", "notes_with_values_in_HSE06_unless_they_name_another_method": ["In this host HSE06 traps a hole with no defect, about 0.11 eV from its band's edge. So a defect binds one only by as much as its level is deeper than that."], "band_gap_eV": {"HSE06": 5.72, "DD-r²SCAN": 6.58, "HISS": 6.58, "r²SCAN": 4.59}, "level_above_valence_band_eV": {"HSE06": 2.01, "DD-r²SCAN": 2.49, "HISS": 2.63, "r²SCAN": 1.18}, "distance_between_the_minima_u½Å": {"HSE06": 3.57, "DD-r²SCAN": 3.56, "HISS": 3.6, "r²SCAN": 3.49}, "longest_move_of_an_atom_Å": {"HSE06": 0.43, "DD-r²SCAN": 0.43, "HISS": 0.43, "r²SCAN": 0.42}, "part_of_each_relaxation_energy_from_ions_beyond_the_cell_eV": 0.28, "states": [{"charge": 2, "net_spin_μB": 1, "structure_in_HSE06": "One N lies between the sites, with 2 O at 1.34 to 1.35 Å and 4 Hf at 2.40 to 2.93 Å.", "relaxation_is_a_rough_one_from_an_extended_curve_in": "r²SCAN", "relaxation_energy_eV": {"HSE06": 1.81, "DD-r²SCAN": 1.91, "HISS": 2.01, "r²SCAN": 1.67}, "phonon_energy_meV": {"HSE06": 30, "DD-r²SCAN": 31, "HISS": 32, "r²SCAN": 29}, "Huang_Rhys_factor": {"HSE06": 54.0, "DD-r²SCAN": 56.0, "HISS": 57.0, "r²SCAN": 51.0}}, {"charge": 1, "net_spin_μB": 0, "structure_in_HSE06": "One N lies between the sites, with 2 O at 1.44 to 1.48 Å and 2 Hf at 2.15 to 2.45 Å.", "relaxation_energy_eV": {"HSE06": 2.07, "DD-r²SCAN": 2.13, "HISS": 2.13, "r²SCAN": 2.01}, "phonon_energy_meV": {"HSE06": 48, "DD-r²SCAN": 49, "HISS": 50, "r²SCAN": 47}, "Huang_Rhys_factor": {"HSE06": 40.0, "DD-r²SCAN": 41.0, "HISS": 41.0, "r²SCAN": 40.0}}], "electron_capture": {"reaction": "N_i(+2) + e⁻ → N_i(+1)", "centre": "attractive", "energy_released_eV": {"HSE06": 3.71, "DD-r²SCAN": 4.09, "HISS": 3.94, "r²SCAN": 3.41}, "barrier_on_the_curves_eV": {"HSE06": "not found, as the level stops moving", "DD-r²SCAN": "not found, as the level stops moving", "HISS": "not found, as the level stops moving", "r²SCAN": "not found, as the level stops moving"}, "Marcus's_barrier_eV": {"HSE06": 0.4, "DD-r²SCAN": 0.53, "HISS": 0.42, "r²SCAN": 0.33}, "emitted_light_eV": {"HSE06": 1.64, "DD-r²SCAN": 1.96, "HISS": 1.81, "r²SCAN": 1.4}, "its_width_at_0_K_eV": {"HSE06": 0.46, "DD-r²SCAN": 0.47, "HISS": 0.46, "r²SCAN": 0.48}, "absorbed_light_that_frees_the_carrier_eV": {"HSE06": 5.52, "DD-r²SCAN": 6.0, "HISS": 5.95}, "no_cross_section": "The curves give none."}, "hole_capture": {"reaction": "N_i(+1) + h⁺ → N_i(+2)", "centre": "repulsive", "energy_released_eV": {"HSE06": 2.01, "DD-r²SCAN": 2.49, "HISS": 2.63, "r²SCAN": 1.18}, "barrier_rests_on_an_extended_curve_in": "HSE06, DD-r²SCAN and r²SCAN", "barrier_on_the_curves_eV": {"HSE06": 0.01, "DD-r²SCAN": 0.07, "HISS": 0.08, "r²SCAN": 0.05}, "Marcus's_barrier_eV": {"HSE06": 0.0, "DD-r²SCAN": 0.03, "HISS": 0.04, "r²SCAN": 0.06}, "emitted_light_eV": {"HSE06": 0.2, "DD-r²SCAN": 0.58, "HISS": 0.63}, "absorbed_light_that_frees_the_carrier_eV": {"HSE06": 4.08, "DD-r²SCAN": 4.62, "HISS": 4.77, "r²SCAN": 3.19}, "direct_multiphonon_cross_section_at_300_K_cm²": {"HSE06": 8.4e-17, "DD-r²SCAN": 1.8e-17, "HISS": 1.5e-17, "r²SCAN": 1.8e-17}, "its_range_among_the_hybrids_in_decades": 0.7, "in_HSE06": {"coupling_eV_per_u½Å": 0.041, "coupling_taken_at": "N_i(+2)", "Sommerfeld_factor_at_300_K": 0.0014, "coefficient_at_300_K_cm³_per_s": 5.5e-10, "cross_section_cm²": {"150 K": 1.2e-17, "450 K": 1.9e-16}, "its_activation_energy_near_300_K_eV": 0.06}}, "agreement_between_methods": {"the_level_lies": {"in the gap's lower half": "HSE06, DD-r²SCAN, HISS and r²SCAN"}, "the_electron's_capture_is": {"inverted": "HSE06, DD-r²SCAN, HISS and r²SCAN"}, "the_hole's_capture_is": {"inverted": "HSE06, DD-r²SCAN and HISS", "not inverted": "r²SCAN"}, "range_of_λ_among_the_hybrids_as_percent_of_its_mean": 6}, "atoms_in_HSE06": {"orbital_that_takes_the_carrier": "By Löwdin's projections at x = 0.5 and one k-point, which can make like atoms differ, it has 55% on N1 (mostly p), 12% on O1 (mostly p), 11% on O2 (mostly p) and 7% on Hf2 (mostly d), and 1% on the half of the atoms that is furthest from the defect.", "bonds_and_near_distances_that_change_most_Å_from_+2_to_+1": ["Hf2–N1 2.587 → 2.149", "Hf5–N1 3.245 → 2.977", "Hf4–N1 2.932 → 3.119", "Hf6–O1 2.437 → 2.286", "O1–N1 1.342 → 1.477", "Hf3–N1 2.903 → 3.033"], "columns": "atom | place at x = 0, in Å from the defect's middle | move to x = 1, in Å | moments at x = 0 and 1, in μB | Bader charges likewise", "nearest_atoms": ["N1 | 0.00 0.00 0.00 | 0.40 -0.01 0.15 | 0.58 0.00 | 0.22 -0.17", "O1 | 0.32 -0.87 -0.97 | -0.11 0.04 -0.09 | 0.15 0.00 | -0.87 -0.99", "O2 | 0.64 1.17 -0.24 | 0.00 0.17 -0.05 | 0.13 0.00 | -0.89 -0.95", "Hf1 | -1.25 -0.39 2.02 | 0.06 0.02 -0.04 | 0.00 0.00 | 2.78 2.77", "O3 | -2.03 1.14 0.67 | 0.03 -0.02 -0.03 | 0.02 0.00 | -1.39 -1.40", "O4 | -0.19 -2.06 1.42 | 0.00 -0.01 -0.01 | 0.01 0.00 | -1.35 -1.34", "O5 | 0.43 0.75 2.38 | -0.03 0.08 0.06 | 0.01 0.00 | -1.34 -1.34", "Hf2 | 2.35 0.00 -1.08 | -0.14 -0.05 0.08 | 0.01 0.00 | 2.74 2.70", "O6 | -1.50 1.16 -1.96 | -0.04 0.01 -0.02 | 0.00 0.00 | -1.41 -1.40", "Hf3 | -0.94 -2.70 -0.48 | 0.02 0.05 -0.03 | 0.01 0.00 | 2.77 2.77", "Hf4 | -1.01 2.69 -0.57 | 0.01 -0.01 -0.01 | 0.02 0.00 | 2.75 2.76", "Hf5 | 1.63 2.24 1.70 | -0.01 0.00 -0.03 | 0.01 0.00 | 2.77 2.77", "Hf6 | -0.45 -0.34 -3.23 | 0.00 0.00 0.03 | 0.01 0.00 | 2.77 2.77"]}, "curves_in_HSE06": {"columns": "x | Q in u½Å | the cell's energy in eV above its own minimum, of N_i(+2) | of N_i(+1). Brackets mark a point that the curve leaves out, as one charge's electrons are changing their state there or before it, and a dash one that wasn't obtained.", "points": ["-1.09 | -3.90 | 2.607 | (4.257)", "-0.84 | -3.01 | 1.426 | (3.250)", "-0.60 | -2.14 | 0.650 | 2.632", "-0.33 | -1.19 | 0.173 | 2.231", "0.00 | 0.00 | 0.000 | 1.786", "0.25 | 0.89 | 0.079 | 1.285", "0.50 | 1.79 | 0.327 | 0.695", "0.75 | 2.68 | 0.795 | 0.202", "1.00 | 3.57 | 1.528 | 0.000", "1.22 | 4.34 | (2.328) | 0.179", "1.39 | 4.97 | (2.833) | 0.613", "1.58 | 5.65 | – | 1.407", "1.78 | 6.37 | – | 2.599"]}, "host_crystal": {"primitive_cell_Å": ["5.1136 0.0000 -0.0068", "0.0000 5.1816 0.0000", "-0.8647 0.0000 5.2237"], "supercell_matrix": [[-1, 2, -1], [1, 2, 1], [2, -1, -1]], "nearest_image_Å": 12.4, "means_over_directions_in_r²SCAN": {"optical_permittivity": 4.55, "static_permittivity": 17.6, "mean_longitudinal_optical_phonon_meV": 83}, "masses_of_one_band_and_valley_in_HSE06": {"electron": {"density_of_states": 1.6, "harmonic_mean": 1.3}, "hole": {"density_of_states": 3.1, "harmonic_mean": 2.7}}}, "notes_on_the_results": {"notes_with_values_in_HSE06_unless_they_name_another_method": ["In HSE06, DD-r²SCAN, HISS and r²SCAN the level stops moving along the line before it reaches the conduction band. An excited state, which an extended curve may follow, or other motions could still take it there, so this doesn't show that electrons are captured slowly."]}, "run_times": ["HSE06 relaxation and search for lower electronic states in our DFT code, 3 runs (145 atoms): 35 to 38 s each on one H200.", "HSE06 in our DFT code: both charges' relaxations, the points of both curves, and the searches for lower electronic states (145 atoms): 250 s on one H200.", "HSE06 relaxation of the perfect supercell, and band edges in the primitive cell, in our DFT code (144 atoms): 19 s on one H200.", "HSE06 electron–phonon couplings with the band edges in our DFT code (145 atoms): 151 s on one H200.", "DD-r²SCAN in our DFT code: both charges' relaxations, the points of both curves, and the searches for lower electronic states (145 atoms): 288 s on one H200.", "DD-r²SCAN relaxation of the perfect supercell, and band edges in the primitive cell, in our DFT code (144 atoms): 17 s on one H200.", "HISS in our DFT code: both charges' relaxations, the points of both curves, and the searches for lower electronic states (145 atoms): 303 s on one H200.", "HISS relaxation of the perfect supercell, and band edges in the primitive cell, in our DFT code (144 atoms): 49 s on one H200.", "r²SCAN in our DFT code: both charges' relaxations, the points of both curves, and the searches for lower electronic states (145 atoms): 1,158 s on 32 vCPUs (Intel Xeon).", "r²SCAN relaxation of the perfect supercell, and band edges in the primitive cell, in our DFT code (144 atoms): 20 s on 32 vCPUs (AMD EPYC)."]}